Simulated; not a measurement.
{"material": "Ti₅Si₃ on Ga₂AsP(001)", "family": "semiconductors under one contact", "design": {"semiconductor": "Ga2AsP", "face": "(001)", "contact": "Ti5Si3"}, "name": "Ti₅Si₃ on Ga₂AsP(001)", "semiconductor": "Ga2AsP", "semiconductor_face": "(001)", "contact": "Ti5Si3", "contact_structure": "Mn₅Si₃ type", "contact_space_group": "P6_3/mcm", "spin": "none, so any magnetic order is left out", "terminating_element": null, "segregated_element": null, "method": "Periodic cells of alternating semiconductor and contact, each with two interfaces and its own orientation of the contact, which takes the strain. The learned potential PET-MAD chose each cell's endings and arrangement. Our DFT code then relaxed all but the semiconductor's middle in r²SCAN (PAW, 480 eV). A barrier joins r²SCAN's Fermi level to the bulk's HSE06 band edges through the electrostatic potential in that middle, with spin–orbit coupling in the valence edge. It and the interface energy are means of the cell's two interfaces. The interface energy is against the bulk semiconductor and the strained contact, whose strain energy is the learned potential's, at the chemical potentials given, which are in the middle of any range that is left free, and against the pure element for any added atoms. That with no reservoir has each cell at the potentials that favour it least, of those that the two crystals allow with the difference between the two mixed elements held as given. A relaxation has settled once its forces are under 0.12 eV/Å and the next step promises under 0.03 eV, or once they are under 0.35 eV/Å and two steps have gained under 0.03 eV.", "check_against_measurements": {"summary": "The calculated electron barriers were compared with 84 published values, for cleanly laid metals and a few silicides on 16 semiconductors, and their difference between two semiconductors under one contact was 0.42 eV off (root mean square), or 0.38 eV without two partly finished cases. Diamond, SiC, GaN and ZnO were then set aside, as their barriers had been 0.6 to 1.2 eV off in separate checks of changing the contact, and on the other eleven it was 0.30 eV off, against 0.58 eV for predicting none, with barriers that were 0.16 eV too low on average, and nearly 0.4 eV on ZnS, ZnTe and CdTe. The difference between two contacts on one III–V crystal was worse than predicting none, and so was that between two nitrides or other such compounds on Si or Ge. On Ge, counting a later comparison, six of the seven contacts that were calculated under 0.35 eV measure 0.49 to 0.60. The ordered alloys, InAs, GaSb, AlSb, AlP, BP, BAs, BeTe, CdSe, the polar faces of CdS, compound contacts on any of these but Si and Ge, hole barriers, interface energies and the effect of changing the face are unchecked.", "properties": {"electron barrier": {"bar": "missed, with an error in a change of 0.42 eV, against a bar of 0.40 and 1.50 for predicting no change, once two partly finished cases are counted", "least_change_taken_as_resolved": "0.45 eV"}}, "failed": {"a barrier's change between two contacts on one III–V crystal": "an error in a change of 0.22 eV, against a bar of 0.40 and 0.17 for predicting no change", "a barrier's change between two nitrides or other such compounds on Si or Ge": "an error in a change of 0.36 eV, against a bar of 0.40 and 0.26 for predicting no change"}}, "notes": ["arsenic's chemical potential is against its layers as r²SCAN relaxed them, which lie much further apart than in grey arsenic", "every interface is clean and at 0 K; the search lets the outer 3 to 4 Å of each crystal mix, which for a reactive metal can take up most or all of the contact, as that may be only 11 Å thick", "the search is short and can miss the lowest arrangement, and the barriers have no image lowering or band bending", "the k-mesh is shifted to leave out the zone's centre, so states at a band's very edge aren't sampled; a negative barrier means that the Fermi level lies in the band, and its size is rough", "VASP supplied the band edges' small steps from the k-mesh to the true extrema, and the spin–orbit shift", "the two mixed elements' chemical potentials differ as the energies of formation of GaAs and GaP do, or as nearly as the contact allows", "Ga₂AsP is an ordered crystal, which stands for the alloy with equal parts"], "caution": "Some of these results are doubtful; see the notes after them.", "electron_barrier_eV": 0.96, "hole_barrier_eV": 0.85, "hse06_band_gap_eV": 1.81, "interface_energy_J_per_m2": 0.37, "interface_energy_with_no_reservoir_J_per_m2": 1.12, "values_are": "means over the cells", "cells_without_a_result": 0, "barrier_standard_error_eV": 0.13, "barrier_standard_error_is": "from these cells' scatter", "chemical_potentials_against_the_elements_eV": {"Ga": -0.44, "As": -0.44, "P": -0.59, "Ti": -0.65, "Si": -1.08}, "cells": [{"contact_face": "(11-21)", "contact_strains_percent": [-1.7, -3.6], "area_angstrom2": 77.2, "formula": "As24Ga45P26Si24Ti49", "electron_barrier_eV": 1.09, "hole_barrier_eV": 0.72, "interface_energy_J_per_m2": 0.28, "rough_electron_barriers_at_the_semiconductors_upper_and_lower_faces_from_the_field_in_its_middle_eV": [1.27, 0.9], "k_mesh": [4, 4, 1], "largest_force_eV_per_angstrom": 0.083, "relaxation_settled": true, "thickest_mixed_layer_angstrom": 1.4, "contact_atoms": 73, "contact_atoms_over_3.6_angstrom_from_the_semiconductors": 38, "structure_from_the_learned_potential": {"lattice_angstrom": [[-7.861, 3.931, 0.0], [-3.93, -7.861, 0.0], [1.323, 0.97, 39.928]], "species": ["Ti", "Si", "Si", "Si", "Ti", "Ti", "Si", "Si", "Si", "Ti", "Ti", "Ti", "Ti", "Ti", "Ti", "Ti", "P", "Ti", "P", "P", "P", "P", "Ti", "Ga", "Ga", "Ga", "Ga", "Ga", "As", "As", "As", "As", "As", "Ga", "Ga", "Ga", "Ga", "Ga", "P", "P", "P", "P", "P", "Ga", "Ga", "Ga", "Ga", "Ga", "As", "As", "As", "As", "As", "Ga", "Ga", "Ga", "Ga", "Ga", "P", "P", "P", "P", "P", "Ga", "Ga", "Ga", "Ga", "Ga", "As", "As", "As", "As", "As", "Ga", "Ga", "Ga", "Ga", "Ga", "P", "P", "P", "P", "P", "Ga", "Ga", "Ga", "Ga", "Ga", "As", "As", "As", "As", "As", "Ga", "Ga", "Ga", "Ga", "Ga", "P", "P", "P", "P", "P", "Ga", "Ga", "Ga", "Ga", "Ga", "As", "As", "As", "As", "Ti", "P", "Ti", "Ti", "Ti", "Ti", "Ti", "Ti", "Ti", "Si", "Si", "Si", "Ti", "Ti", "Si", "Si", "Si", "Ti", "Ti", "Ti", "Ti", "Ti", "Ti", "Ti", "Ti", "Si", "Si", "Si", "Ti", "Ti", "Si", "Si", "Si", "Ti", "Ti", "Ti", "Ti", "Ti", "Ti", "Ti", "Ti", "Si", "Si", "Si", "Ti", "Ti", "Si", "Si", "Si", "Ti", "Ti", "Ti", "Ti", "Ti", "Ti", "Ti"], "cartesian_positions_angstrom": [[-7.257, -2.562, -16.226], [-6.645, -4.982, -15.879], [-8.258, -0.284, -15.857], [-4.77, -1.724, -15.519], [-3.969, 0.714, -15.482], [-2.692, -3.217, -15.442], [-1.902, -0.773, -15.314], [-4.02, -5.456, -15.098], [-6.371, 1.749, -15.03], [-11.238, -3.87, -14.592], [-8.346, -4.568, -14.02], [-9.48, -1.551, -13.93], [-5.305, -3.61, -13.845], [-6.241, -0.485, -13.803], [-8.604, 1.271, -13.767], [-5.965, -6.409, -13.758], [-7.345, -2.485, -13.635], [-3.383, -1.257, -13.211], [-4.358, 1.045, -13.074], [-2.874, -3.621, -12.952], [-1.041, -0.502, -12.706], [-9.904, -3.413, -12.441], [-6.548, 2.109, -12.237], [-7.666, -0.172, -11.413], [-7.384, -4.116, -11.396], [-4.571, -4.033, -11.238], [-4.963, -0.05, -11.012], [-11.698, -3.846, -10.758], [-3.972, -2.014, -9.911], [-7.839, -2.074, -9.889], [-3.983, 1.904, -9.775], [-7.763, 1.814, -9.683], [-3.963, -5.752, -9.606], [-5.917, -1.958, -8.353], [-2.01, -1.961, -8.387], [-9.742, -1.951, -8.328], [-5.973, -5.932, -8.248], [-5.841, 1.984, -8.205], [-9.823, -3.891, -6.945], [-1.955, -3.912, -6.994], [-5.915, -3.923, -6.97], [-5.881, -0.026, -6.947], [-1.973, -0.044, -6.965], [-7.861, -3.931, -5.61], [-7.861, 0.0, -5.61], [-3.93, -3.931, -5.61], [-3.93, 0.0, -5.61], [0.0, 0.0, -5.61], [-7.861, -1.965, -4.171], [-7.861, 1.965, -4.171], [-3.93, -1.965, -4.171], [-3.93, 1.965, -4.171], [-3.93, -5.896, -4.171], [-9.826, -1.965, -2.731], [-1.965, -1.965, -2.731], [-5.896, -1.965, -2.731], [-5.896, 1.965, -2.731], [-5.896, -5.896, -2.731], [-9.826, -3.931, -1.39], [-1.965, -3.931, -1.39], [-5.896, -3.931, -1.39], [-5.896, 0.0, -1.39], [-1.965, 0.0, -1.39], [-7.861, -3.931, -0.048], [-7.861, 0.0, -0.048], [-3.93, -3.931, -0.048], [-3.93, 0.0, -0.048], [0.0, 0.0, -0.048], [-7.861, -1.965, 1.39], [-7.861, 1.965, 1.39], [-3.93, -1.965, 1.39], [-3.93, 1.965, 1.39], [-3.93, -5.896, 1.39], [-9.826, -1.965, 2.83], [-1.965, -1.965, 2.83], [-5.896, -1.965, 2.83], [-5.896, 1.965, 2.83], [-5.896, -5.896, 2.83], [-9.826, -3.931, 4.172], [-1.965, -3.931, 4.172], [-5.896, -3.931, 4.172], [-5.896, 0.0, 4.172], [-1.965, 0.0, 4.172], [-7.861, -3.931, 5.513], [-7.861, 0.0, 5.513], [-3.93, -3.931, 5.513], [-3.93, 0.0, 5.513], [0.0, 0.0, 5.513], [-7.827, -1.984, 6.933], [-7.935, 1.99, 6.935], [-3.915, -1.961, 6.986], [-3.916, 1.971, 6.975], [-3.927, -5.916, 6.932], [-5.972, 2.043, 8.306], [-9.8, -1.985, 8.325], [-5.886, -2.055, 8.411], [-5.844, -5.909, 8.428], [-1.974, -1.925, 8.488], [-5.961, 0.051, 9.554], [-2.013, -3.988, 9.675], [-9.845, -3.889, 9.751], [-5.829, -4.019, 9.811], [-1.906, 0.038, 9.931], [-4.061, 0.723, 10.778], [-7.88, -0.127, 10.89], [-7.895, -4.412, 11.09], [-3.838, -4.346, 11.21], [-3.737, -7.137, 11.213], [-6.981, -2.023, 12.226], [-4.364, -1.148, 12.465], [-8.581, 1.546, 12.638], [-6.214, -5.583, 12.86], [-1.813, -0.178, 12.934], [-9.586, -2.746, 13.43], [-4.479, 1.191, 13.542], [-3.813, -5.722, 13.562], [-3.092, -2.93, 13.605], [-6.723, 3.054, 13.756], [-8.51, -0.708, 13.894], [-7.588, -3.808, 13.921], [-5.759, -1.524, 14.565], [-5.09, -3.888, 14.929], [-6.586, 0.783, 14.966], [-3.254, -0.69, 15.106], [-1.15, -2.165, 15.276], [-6.433, -6.128, 15.35], [-4.334, -7.574, 15.34], [-2.398, -4.332, 15.721], [-8.727, -5.144, 15.728], [-9.671, -2.826, 16.047], [-6.716, -3.468, 16.818], [-7.676, -0.548, 16.815], [-7.094, 2.437, 16.837], [-4.443, -5.466, 16.827], [-4.774, 0.364, 16.881], [-3.838, -2.461, 16.85], [-1.866, -0.225, 17.488], [-9.156, 1.321, 17.887], [-6.756, -5.836, 17.924], [-11.136, -3.311, 18.263], [-9.066, -4.822, 18.354], [-2.52, -4.797, 18.344], [-8.313, -2.374, 18.45], [-6.382, 0.861, 18.824], [-4.827, -3.798, 18.814], [-5.827, -1.544, 19.191], [-2.869, -2.144, 19.864], [-3.827, 0.713, 19.875], [-7.145, -4.188, 19.89], [-8.468, -0.213, 19.89], [-4.886, -6.193, 19.911], [-7.866, 2.741, 19.916], [-9.791, -2.867, 20.59], [-5.301, 2.594, 20.969], [-2.923, -4.54, 20.955], [-7.308, -2.039, 21.329], [-5.228, -3.541, 21.429], [-6.547, 0.409, 21.446], [-4.47, -1.089, 21.528], [-6.478, -5.733, 21.865], [-8.845, 1.416, 21.887], [-1.955, -0.256, 22.267], [-6.881, 3.059, 22.939], [-3.912, -5.897, 22.889], [-3.301, -2.878, 22.944], [-4.622, 1.047, 22.978], [-8.903, -0.975, 22.98], [-7.936, -3.858, 22.98]]}, "structure_relaxed_in_r2scan": {"lattice_angstrom": [[-7.861, 3.931, 0.0], [-3.93, -7.861, 0.0], [1.3, 0.984, 39.892]], "species": ["Ti", "Si", "Si", "Si", "Ti", "Ti", "Si", "Si", "Si", "Ti", "Ti", "Ti", "Ti", "Ti", "Ti", "Ti", "P", "Ti", "P", "P", "P", "P", "Ti", "Ga", "Ga", "Ga", "Ga", "Ga", "As", "As", "As", "As", "As", "Ga", "Ga", "Ga", "Ga", "Ga", "P", "P", "P", "P", "P", "Ga", "Ga", "Ga", "Ga", "Ga", "As", "As", "As", "As", "As", "Ga", "Ga", "Ga", "Ga", "Ga", "P", "P", "P", "P", "P", "Ga", "Ga", "Ga", "Ga", "Ga", "As", "As", "As", "As", "As", "Ga", "Ga", "Ga", "Ga", "Ga", "P", "P", "P", "P", "P", "Ga", "Ga", "Ga", "Ga", "Ga", "As", "As", "As", "As", "As", "Ga", "Ga", "Ga", "Ga", "Ga", "P", "P", "P", "P", "P", "Ga", "Ga", "Ga", "Ga", "Ga", "As", "As", "As", "As", "Ti", "P", "Ti", "Ti", "Ti", "Ti", "Ti", "Ti", "Ti", "Si", "Si", "Si", "Ti", "Ti", "Si", "Si", "Si", "Ti", "Ti", "Ti", "Ti", "Ti", "Ti", "Ti", "Ti", "Si", "Si", "Si", "Ti", "Ti", "Si", "Si", "Si", "Ti", "Ti", "Ti", "Ti", "Ti", "Ti", "Ti", "Ti", "Si", "Si", "Si", "Ti", "Ti", "Si", "Si", "Si", "Ti", "Ti", "Ti", "Ti", "Ti", "Ti", "Ti"], "cartesian_positions_angstrom": [[-7.269, -2.576, -16.2], [-6.638, -4.994, -15.842], [-8.256, -0.294, -15.83], [-4.755, -1.733, -15.512], [-3.992, 0.706, -15.46], [-2.716, -3.252, -15.398], [-1.929, -0.798, -15.321], [-4.056, -5.484, -15.104], [-6.385, 1.728, -15.029], [-11.269, -3.903, -14.59], [-8.388, -4.59, -14.015], [-9.492, -1.591, -13.957], [-5.298, -3.634, -13.851], [-6.27, -0.513, -13.827], [-8.619, 1.262, -13.753], [-5.998, -6.445, -13.748], [-7.35, -2.513, -13.618], [-3.403, -1.271, -13.188], [-4.4, 1.014, -13.069], [-2.881, -3.644, -12.906], [-1.058, -0.51, -12.691], [-9.908, -3.414, -12.44], [-6.566, 2.077, -12.248], [-7.705, -0.153, -11.391], [-7.247, -4.152, -11.48], [-4.554, -3.962, -11.193], [-4.989, -0.012, -10.988], [-11.682, -3.855, -10.756], [-3.974, -1.961, -9.873], [-7.829, -2.107, -9.916], [-3.965, 1.932, -9.77], [-7.764, 1.821, -9.652], [-3.969, -5.748, -9.612], [-5.939, -1.952, -8.346], [-2.0, -1.944, -8.368], [-9.739, -1.945, -8.345], [-5.968, -5.938, -8.242], [-5.835, 2.017, -8.203], [-9.824, -3.872, -6.934], [-1.951, -3.913, -6.992], [-5.911, -3.92, -6.965], [-5.882, -0.008, -6.947], [-1.969, -0.033, -6.947], [-7.861, -3.931, -5.61], [-7.861, 0.0, -5.61], [-3.93, -3.931, -5.61], [-3.93, 0.0, -5.61], [0.0, 0.0, -5.61], [-7.861, -1.965, -4.171], [-7.861, 1.965, -4.171], [-3.93, -1.965, -4.171], [-3.93, 1.965, -4.171], [-3.93, -5.896, -4.171], [-9.826, -1.965, -2.731], [-1.965, -1.965, -2.731], [-5.896, -1.965, -2.731], [-5.896, 1.965, -2.731], [-5.896, -5.896, -2.731], [-9.826, -3.931, -1.39], [-1.965, -3.931, -1.39], [-5.896, -3.931, -1.39], [-5.896, 0.0, -1.39], [-1.965, 0.0, -1.39], [-7.861, -3.931, -0.048], [-7.861, 0.0, -0.048], [-3.93, -3.931, -0.048], [-3.93, 0.0, -0.048], [0.0, 0.0, -0.048], [-7.861, -1.965, 1.39], [-7.861, 1.965, 1.39], [-3.93, -1.965, 1.39], [-3.93, 1.965, 1.39], [-3.93, -5.896, 1.39], [-9.826, -1.965, 2.83], [-1.965, -1.965, 2.83], [-5.896, -1.965, 2.83], [-5.896, 1.965, 2.83], [-5.896, -5.896, 2.83], [-9.826, -3.931, 4.172], [-1.965, -3.931, 4.172], [-5.896, -3.931, 4.172], [-5.896, 0.0, 4.172], [-1.965, 0.0, 4.172], [-7.861, -3.931, 5.513], [-7.861, 0.0, 5.513], [-3.93, -3.931, 5.513], [-3.93, 0.0, 5.513], [0.0, 0.0, 5.513], [-7.826, -1.983, 6.93], [-7.941, 1.988, 6.931], [-3.914, -1.966, 6.987], [-3.916, 1.97, 6.971], [-3.921, -5.911, 6.933], [-5.974, 2.05, 8.308], [-9.792, -1.989, 8.336], [-5.889, -2.074, 8.418], [-5.843, -5.905, 8.428], [-1.973, -1.925, 8.502], [-5.965, 0.038, 9.537], [-1.999, -3.991, 9.688], [-9.847, -3.894, 9.759], [-5.838, -4.022, 9.831], [-1.924, 0.044, 9.916], [-4.077, 0.698, 10.781], [-7.861, -0.13, 10.898], [-7.931, -4.487, 11.092], [-3.816, -4.378, 11.228], [-3.735, -7.119, 11.226], [-6.961, -2.032, 12.228], [-4.388, -1.168, 12.473], [-8.577, 1.557, 12.618], [-6.174, -5.598, 12.84], [-1.829, -0.176, 12.918], [-9.537, -2.737, 13.394], [-4.448, 1.19, 13.485], [-3.768, -5.699, 13.593], [-3.084, -2.897, 13.594], [-6.72, 3.067, 13.712], [-8.489, -0.679, 13.911], [-7.533, -3.798, 13.925], [-5.706, -1.495, 14.626], [-5.06, -3.876, 14.943], [-6.548, 0.818, 14.96], [-3.224, -0.667, 15.125], [-1.125, -2.167, 15.26], [-6.415, -6.09, 15.35], [-4.342, -7.566, 15.323], [-2.413, -4.333, 15.694], [-8.752, -5.149, 15.673], [-9.651, -2.813, 16.026], [-6.728, -3.464, 16.8], [-7.692, -0.531, 16.793], [-7.091, 2.47, 16.818], [-4.42, -5.478, 16.824], [-4.752, 0.401, 16.884], [-3.804, -2.452, 16.861], [-1.837, -0.206, 17.511], [-9.148, 1.336, 17.89], [-6.734, -5.826, 17.932], [-11.108, -3.299, 18.281], [-9.045, -4.826, 18.33], [-2.518, -4.775, 18.347], [-8.326, -2.367, 18.419], [-6.391, 0.87, 18.795], [-4.835, -3.795, 18.795], [-5.858, -1.544, 19.17], [-2.878, -2.146, 19.855], [-3.84, 0.716, 19.854], [-7.155, -4.171, 19.881], [-8.47, -0.219, 19.881], [-4.88, -6.18, 19.91], [-7.858, 2.742, 19.91], [-9.763, -2.852, 20.59], [-5.308, 2.599, 20.962], [-2.925, -4.538, 20.955], [-7.301, -2.029, 21.336], [-5.241, -3.55, 21.41], [-6.565, 0.418, 21.414], [-4.5, -1.091, 21.497], [-6.499, -5.736, 21.842], [-8.859, 1.42, 21.869], [-1.999, -0.264, 22.221], [-6.913, 3.053, 22.912], [-3.957, -5.894, 22.861], [-3.333, -2.868, 22.927], [-4.648, 1.032, 22.959], [-8.908, -0.964, 22.966], [-7.934, -3.849, 22.973]]}}, {"contact_face": "(10-11)", "contact_strains_percent": [5.6, -4.5], "area_angstrom2": 61.8, "formula": "As20Ga36P20Si16Ti32", "electron_barrier_eV": 0.84, "hole_barrier_eV": 0.97, "interface_energy_J_per_m2": 0.45, "rough_electron_barriers_at_the_semiconductors_upper_and_lower_faces_from_the_field_in_its_middle_eV": [0.92, 0.75], "k_mesh": [4, 4, 1], "largest_force_eV_per_angstrom": 0.08, "relaxation_settled": true, "thickest_mixed_layer_angstrom": 1.1, "contact_atoms": 48, "contact_atoms_over_3.6_angstrom_from_the_semiconductors": 22, "structure_from_the_learned_potential": {"lattice_angstrom": [[-7.861, 0.0, 0.0], [-3.93, -7.861, 0.0], [-2.02, -2.84, 38.159]], "species": ["Ti", "Ti", "Si", "Ti", "Si", "Ti", "Si", "Ti", "Ti", "Ti", "P", "Si", "Ti", "Ti", "P", "P", "P", "Ti", "Ga", "Ga", "Ga", "Ga", "As", "As", "As", "As", "Ga", "Ga", "Ga", "Ga", "P", "P", "P", "P", "Ga", "Ga", "Ga", "Ga", "As", "As", "As", "As", "Ga", "Ga", "Ga", "Ga", "P", "P", "P", "P", "Ga", "Ga", "Ga", "Ga", "As", "As", "As", "As", "Ga", "Ga", "Ga", "Ga", "P", "P", "P", "P", "Ga", "Ga", "Ga", "Ga", "As", "As", "As", "As", "Ga", "Ga", "Ga", "Ga", "P", "P", "P", "P", "Ga", "Ga", "Ga", "Ga", "As", "As", "Ti", "Ti", "As", "As", "Ti", "Ti", "Ti", "Si", "Ti", "Si", "Ti", "Si", "Ti", "Ti", "Si", "Ti", "Si", "Ti", "Ti", "Si", "Ti", "Ti", "Si", "Ti", "Si", "Ti", "Ti", "Si", "Ti", "Ti", "Si", "Ti", "Si", "Ti", "Ti", "Si"], "cartesian_positions_angstrom": [[-4.772, -7.658, -16.236], [-3.002, -3.946, -16.258], [-5.452, -3.124, -15.715], [-3.91, -1.108, -15.565], [-6.941, -6.53, -15.269], [-9.633, -6.602, -15.137], [-1.599, -2.078, -15.152], [-7.853, -4.175, -14.803], [-4.937, -5.284, -14.331], [-6.876, -1.56, -14.134], [-3.757, -7.224, -13.838], [-10.202, -4.673, -13.667], [-3.865, -2.648, -13.428], [-2.002, -0.279, -13.359], [-4.674, -0.274, -13.312], [-9.135, -2.706, -12.877], [-6.169, -3.717, -12.838], [-7.725, -5.849, -12.789], [-3.913, -4.126, -11.326], [-0.546, -0.107, -11.2], [-3.341, -0.139, -11.107], [-7.81, -3.676, -11.05], [-7.942, -5.906, -9.884], [-3.902, -2.084, -9.779], [-3.98, -5.99, -9.822], [-7.782, -1.842, -9.583], [-5.948, -5.878, -8.364], [-9.877, -5.915, -8.349], [-1.971, -1.996, -8.266], [-5.793, -1.945, -8.236], [-1.966, -3.969, -6.967], [-5.896, -3.943, -6.968], [-5.878, 0.025, -6.95], [-5.915, -7.846, -6.983], [-7.861, -3.931, -5.61], [-3.93, -3.931, -5.61], [-7.861, -7.862, -5.61], [0.0, 0.0, -5.61], [-7.861, -1.965, -4.171], [-3.93, -1.965, -4.171], [-7.861, -5.896, -4.171], [-3.93, -5.896, -4.171], [-1.965, -1.965, -2.731], [-5.896, -1.965, -2.731], [-9.826, -5.896, -2.731], [-5.896, -5.896, -2.731], [-1.965, -3.931, -1.39], [-5.896, -3.931, -1.39], [-5.896, 0.0, -1.39], [-5.896, -7.862, -1.39], [-7.861, -3.931, -0.048], [-3.93, -3.931, -0.048], [-7.861, -7.862, -0.048], [0.0, 0.0, -0.048], [-7.861, -1.965, 1.39], [-3.93, -1.965, 1.39], [-7.861, -5.896, 1.39], [-3.93, -5.896, 1.39], [-1.965, -1.965, 2.83], [-5.896, -1.965, 2.83], [-9.826, -5.896, 2.83], [-5.896, -5.896, 2.83], [-1.965, -3.931, 4.172], [-5.896, -3.931, 4.172], [-5.896, 0.0, 4.172], [-5.896, -7.862, 4.172], [-7.861, -3.931, 5.513], [-3.93, -3.931, 5.513], [-7.861, -7.862, 5.513], [0.0, 0.0, 5.513], [-7.871, -1.973, 6.962], [-3.938, -1.966, 6.941], [-7.853, -5.89, 6.968], [-3.93, -5.896, 6.957], [-5.89, -2.006, 8.37], [-9.829, -5.911, 8.391], [-1.989, -2.002, 8.387], [-5.881, -5.824, 8.401], [-5.856, -7.816, 9.697], [-5.931, -0.053, 9.726], [-9.802, -3.972, 9.748], [-5.875, -3.89, 9.814], [-3.921, -0.058, 10.954], [-7.862, -0.493, 11.056], [-7.872, -3.503, 11.099], [-3.851, -3.802, 11.132], [-8.169, -5.978, 12.437], [-2.898, -1.764, 12.723], [-5.83, -7.179, 13.069], [-8.232, -1.893, 13.14], [-4.279, -5.211, 13.2], [-5.848, -2.434, 13.439], [-4.833, -0.344, 13.996], [-6.887, -4.505, 14.07], [-9.845, -5.558, 14.386], [-11.408, -7.739, 14.565], [-3.788, -3.189, 14.844], [-8.954, -3.318, 15.133], [-1.976, -0.847, 15.199], [-7.382, -6.66, 15.439], [-4.929, -5.906, 15.908], [-6.779, -2.135, 15.961], [-4.284, -1.346, 16.518], [-9.799, -7.139, 16.52], [-2.802, -4.732, 16.833], [-7.941, -4.798, 16.974], [-1.949, -2.334, 17.325], [-0.352, -0.308, 17.278], [-6.75, -7.438, 17.944], [-4.952, -3.661, 17.912], [-7.456, -2.915, 18.538], [-5.894, -0.847, 18.572], [-8.906, -6.332, 18.902], [-3.776, -6.314, 18.894], [-1.967, -3.943, 19.262], [-3.542, -1.873, 19.342], [-1.041, -1.128, 19.912], [-6.794, -5.204, 19.925], [-4.302, -4.474, 20.537], [-5.876, -2.408, 20.577], [-10.718, -7.896, 20.955], [-7.988, -7.863, 20.922], [-9.785, -5.521, 21.244], [-8.236, -3.424, 21.319]]}, "structure_relaxed_in_r2scan": {"lattice_angstrom": [[-7.861, 0.0, 0.0], [-3.93, -7.861, 0.0], [-1.994, -2.834, 38.141]], "species": ["Ti", "Ti", "Si", "Ti", "Si", "Ti", "Si", "Ti", "Ti", "Ti", "P", "Si", "Ti", "Ti", "P", "P", "P", "Ti", "Ga", "Ga", "Ga", "Ga", "As", "As", "As", "As", "Ga", "Ga", "Ga", "Ga", "P", "P", "P", "P", "Ga", "Ga", "Ga", "Ga", "As", "As", "As", "As", "Ga", "Ga", "Ga", "Ga", "P", "P", "P", "P", "Ga", "Ga", "Ga", "Ga", "As", "As", "As", "As", "Ga", "Ga", "Ga", "Ga", "P", "P", "P", "P", "Ga", "Ga", "Ga", "Ga", "As", "As", "As", "As", "Ga", "Ga", "Ga", "Ga", "P", "P", "P", "P", "Ga", "Ga", "Ga", "Ga", "As", "As", "Ti", "Ti", "As", "As", "Ti", "Ti", "Ti", "Si", "Ti", "Si", "Ti", "Si", "Ti", "Ti", "Si", "Ti", "Si", "Ti", "Ti", "Si", "Ti", "Ti", "Si", "Ti", "Si", "Ti", "Ti", "Si", "Ti", "Ti", "Si", "Ti", "Si", "Ti", "Ti", "Si"], "cartesian_positions_angstrom": [[-4.803, -7.64, -16.25], [-3.024, -3.95, -16.275], [-5.462, -3.077, -15.75], [-3.892, -1.098, -15.539], [-6.981, -6.525, -15.27], [-9.656, -6.576, -15.149], [-1.614, -2.075, -15.151], [-7.87, -4.162, -14.824], [-4.962, -5.263, -14.409], [-6.856, -1.547, -14.132], [-3.792, -7.196, -13.893], [-10.234, -4.664, -13.65], [-3.921, -2.642, -13.402], [-2.005, -0.291, -13.352], [-4.684, -0.258, -13.32], [-9.149, -2.654, -12.877], [-6.17, -3.726, -12.854], [-7.728, -5.815, -12.8], [-3.903, -4.13, -11.341], [-0.577, -0.127, -11.19], [-3.351, -0.1, -11.105], [-7.864, -3.723, -11.064], [-7.905, -5.922, -9.808], [-3.873, -2.066, -9.77], [-3.957, -5.993, -9.828], [-7.784, -1.873, -9.584], [-5.914, -5.872, -8.341], [-9.863, -5.918, -8.338], [-1.961, -1.997, -8.249], [-5.782, -1.939, -8.251], [-1.968, -3.968, -6.949], [-5.886, -3.932, -6.956], [-5.883, 0.021, -6.94], [-5.901, -7.846, -6.962], [-7.861, -3.931, -5.61], [-3.93, -3.931, -5.61], [-7.861, -7.862, -5.61], [0.0, 0.0, -5.61], [-7.861, -1.965, -4.171], [-3.93, -1.965, -4.171], [-7.861, -5.896, -4.171], [-3.93, -5.896, -4.171], [-1.965, -1.965, -2.731], [-5.896, -1.965, -2.731], [-9.826, -5.896, -2.731], [-5.896, -5.896, -2.731], [-1.965, -3.931, -1.39], [-5.896, -3.931, -1.39], [-5.896, 0.0, -1.39], [-5.896, -7.862, -1.39], [-7.861, -3.931, -0.048], [-3.93, -3.931, -0.048], [-7.861, -7.862, -0.048], [0.0, 0.0, -0.048], [-7.861, -1.965, 1.39], [-3.93, -1.965, 1.39], [-7.861, -5.896, 1.39], [-3.93, -5.896, 1.39], [-1.965, -1.965, 2.83], [-5.896, -1.965, 2.83], [-9.826, -5.896, 2.83], [-5.896, -5.896, 2.83], [-1.965, -3.931, 4.172], [-5.896, -3.931, 4.172], [-5.896, 0.0, 4.172], [-5.896, -7.862, 4.172], [-7.861, -3.931, 5.513], [-3.93, -3.931, 5.513], [-7.861, -7.862, 5.513], [0.0, 0.0, 5.513], [-7.876, -1.97, 6.962], [-3.928, -1.967, 6.946], [-7.849, -5.888, 6.963], [-3.924, -5.896, 6.956], [-5.89, -2.006, 8.375], [-9.82, -5.91, 8.401], [-1.985, -1.994, 8.417], [-5.879, -5.829, 8.412], [-5.845, -7.805, 9.717], [-5.92, -0.051, 9.721], [-9.799, -3.977, 9.757], [-5.882, -3.894, 9.812], [-3.919, -0.082, 10.962], [-7.83, -0.504, 11.082], [-7.873, -3.489, 11.121], [-3.86, -3.764, 11.16], [-8.192, -6.063, 12.489], [-2.893, -1.788, 12.694], [-5.826, -7.23, 13.009], [-8.239, -1.904, 13.147], [-4.345, -5.22, 13.214], [-5.844, -2.457, 13.434], [-4.828, -0.371, 14.009], [-6.945, -4.498, 14.045], [-9.884, -5.569, 14.374], [-11.398, -7.738, 14.576], [-3.8, -3.21, 14.845], [-8.972, -3.341, 15.137], [-1.982, -0.873, 15.177], [-7.378, -6.684, 15.455], [-4.941, -5.887, 15.894], [-6.782, -2.14, 15.949], [-4.292, -1.336, 16.494], [-9.79, -7.127, 16.528], [-2.815, -4.713, 16.808], [-7.947, -4.806, 16.964], [-1.955, -2.333, 17.317], [-0.36, -0.3, 17.246], [-6.76, -7.448, 17.938], [-4.953, -3.638, 17.884], [-7.443, -2.911, 18.521], [-5.888, -0.844, 18.553], [-8.91, -6.336, 18.908], [-3.757, -6.294, 18.869], [-1.952, -3.934, 19.243], [-3.537, -1.871, 19.339], [-1.038, -1.117, 19.892], [-6.791, -5.191, 19.875], [-4.306, -4.452, 20.519], [-5.887, -2.397, 20.555], [-10.707, -7.887, 20.934], [-8.002, -7.846, 20.908], [-9.793, -5.489, 21.234], [-8.219, -3.441, 21.328]]}}], "notes_on_the_results": {"notes": ["in cells 1 and 2 the two interfaces together are rich in the semiconductor's anions, as the search could choose among a face's endings and add atoms; a real contact with fewer to draw on could have another barrier", "the search could add or remove atoms at the chemical potentials given, as if from a reservoir, and the interface energy includes what that gained; had the two crystals been their only source, with pure elements left over or the alloy's proportions shifted, the same cells would give 1.12 J/m², or less if those elements reacted in turn", "along (001) this ordered alloy is a stack of pure planes, and the search tried only three of each face's four endings, so which parent compound's layer meets the contact, and a surplus of up to a plane, may come from that limit or from only a slight preference"]}, "run_times": ["structure search with the learned potential PET-MAD, 2 runs (124 to 168 atoms): 846 to 988 s each on 16 vCPUs (AMD EPYC, Intel Xeon).", "r²SCAN relaxation in our DFT code, 2 runs (124 to 168 atoms): 109 to 226 s each on 16 vCPUs (AMD EPYC).", "r²SCAN single point in our DFT code (168 atoms): 612 s on 60 vCPUs (AMD EPYC).", "r²SCAN single point in our DFT code (124 atoms): 149 s on 16 vCPUs (AMD EPYC)."]}